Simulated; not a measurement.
{"material": "amorphous Be₀.₉Ti₀.₁O₁.₁ on Ge", "family": "amorphous insulators on silicon, germanium and other cubic channels", "design": {"channel": "Ge", "host": "Be", "guest": "Ti", "share": 0.1, "nitrogen": 0}, "what": "one periodic stack of amorphous Be₀.₉Ti₀.₁O₁.₁ and Ge(001), with two interfaces", "formula": "Be75Ti8Ge88O107", "method": "A stack is periodic, with two abrupt interfaces on Ge(001), and has no native oxide, interlayer, hydrogen or fixed charge. The insulator has just enough extra anions to take the electrons of the faces' cut bonds. The insulator was melted and quenched between the faces by the learned potential PET-MAD, with every mass set to 25 u, under restraints that keep the channel whole, its back bonds free of anions, the anions apart and the film unpolarised. Then r²SCAN relaxed it for up to about eight steps at one k-point, with the channel's inner planes held, and lined up the two sides by the potentials at their atoms. The insulator's edges are medians over 6 cells of the glass alone, which PET-MAD quenched and r²SCAN relaxed. They are from PBE0 with 1/ε∞ of exact exchange, in one snapshot of PET-MAD's zero-point and 300 K vibrations. The channel's edges are HSE06's at r²SCAN's lattice, with the valence edge raised as spin–orbit coupling raises r²SCAN's. The code is our DFT code, but for the channel's lattice and spin–orbit shift and the glass's ε∞, which are VASP's.", "check_against_measurements": {"summary": "This method failed its check, against internal photoemission from one group on 12 channels and photoemission from seven groups on silicon. Between channels, a change in the insulator's conduction edge over the channel's valence edge was 0.68 eV off (root mean square), where 0.5 was allowed and predicting no change gives 0.70. A change of insulator was 0.69 eV off for electrons, against 0.64, and 0.87 for holes, against 0.92. Without silica, both were about twice as far off as predicting no change. Against internal photoemission, the conduction edges of insulators other than silica lay 0.5 eV too low on silicon, on average, and 0.5 eV too high on germanium. Barriers for holes were 0.7 eV too high on average, and Al₂O₃'s and HfO₂'s on silicon 0.9 to 2.3 eV too high. Nine of the alloy channels weren't compared, SiGe among them. The channel's gap, which the barrier for electrons subtracts, is unchecked, as are the density, the permittivity and the bonds.", "properties": {}}, "caveats": ["The potential feels no long-range field, and it sets where the ions near the interface end up, and so the interface's dipole. Melting eight pairs again in r²SCAN moved their mean barriers by up to 0.7 eV, and the standard errors leave that out.", "A stack has a gap if r²SCAN gives it over 0.3 eV at its one k-point. The others are averaged in, and the mean is unsound if they are the majority.", "By our own rule, a cell is partly crystallised if its cations' strongest Bragg peak is over half a perfect crystal's. Glassy ones have 0.15 to 0.4 of it, and some lie between.", "The hybrid's gaps of these glasses can miss those of real films by about 2 eV either way. Silica's is 9.9 eV against a measured 8.9 (Afanas'ev and Stesmans, 2000)."], "this_stack": {"electron_barrier_ev": 2.807, "hole_barrier_ev": 3.253, "r2scan_gap_at_one_k_point_ev": 0.217}, "mean_of_all_stacks": {"electron_barrier_ev": 2.776, "hole_barrier_ev": 3.285, "percent_with_a_gap": 80.0}, "partly_crystallised": false, "strongest_bragg_peak_of_the_cations": 0.188, "mean_atom_of_the_channel_faces": {"bonds_to_insulator_anions": 1.938, "bonds_to_insulator_cations": 0.062, "bonds_along_the_face": 0.125, "share_with_under_four_bonds": 0.0}, "largest_force_left_ev_angstrom": 0.146, "quench_ps": 14.7, "structure_from_learned_potential": {"lattice_angstrom": [[11.361, 0.0, 0.0], [0.0, 11.361, 0.0], [0.0, 0.0, 30.721]], "sites_fractional": [["Ge", 0.9691, 0.9621, 0.4608], ["Ge", 0.3065, 0.3081, 0.4512], ["Ge", 0.0291, 0.5289, 0.4615], ["Ge", 0.2428, 0.7328, 0.4563], ["Ge", 0.5101, 0.0296, 0.4664], ["Ge", 0.7298, 0.2333, 0.4592], ["Ge", 0.4739, 0.4641, 0.4548], ["Ge", 0.742, 0.7666, 0.4684], ["Ge", 0.128, 0.3809, 0.4144], ["Ge", 0.3767, 0.1293, 0.4146], ["Ge", 0.1183, 0.8671, 0.4143], ["Ge", 0.3756, 0.6177, 0.412], ["Ge", 0.6231, 0.3674, 0.4111], ["Ge", 0.8699, 0.1156, 0.4165], ["Ge", 0.6153, 0.8816, 0.4189], ["Ge", 0.8663, 0.6283, 0.4208], ["Ge", 0.9985, 0.2464, 0.3724], ["Ge", 0.2462, 0.9994, 0.3716], ["Ge", 0.9928, 0.7444, 0.3699], ["Ge", 0.2486, 0.5003, 0.3666], ["Ge", 0.499, 0.246, 0.3666], ["Ge", 0.7455, 0.9961, 0.3701], ["Ge", 0.501, 0.7512, 0.3711], ["Ge", 0.7513, 0.5008, 0.3714], ["Ge", 0.125, 0.125, 0.3236], ["Ge", 0.375, 0.375, 0.3236], ["Ge", 0.125, 0.625, 0.3236], ["Ge", 0.375, 0.875, 0.3236], ["Ge", 0.625, 0.125, 0.3236], ["Ge", 0.875, 0.375, 0.3236], ["Ge", 0.625, 0.625, 0.3236], ["Ge", 0.875, 0.875, 0.3236], ["Ge", 0.0, 0.0, 0.2774], ["Ge", 0.25, 0.25, 0.2774], ["Ge", 0.0, 0.5, 0.2774], ["Ge", 0.25, 0.75, 0.2774], ["Ge", 0.5, 0.0, 0.2774], ["Ge", 0.75, 0.25, 0.2774], ["Ge", 0.5, 0.5, 0.2774], ["Ge", 0.75, 0.75, 0.2774], ["Ge", 0.125, 0.375, 0.2311], ["Ge", 0.375, 0.125, 0.2311], ["Ge", 0.125, 0.875, 0.2311], ["Ge", 0.375, 0.625, 0.2311], ["Ge", 0.625, 0.375, 0.2311], ["Ge", 0.875, 0.125, 0.2311], ["Ge", 0.625, 0.875, 0.2311], ["Ge", 0.875, 0.625, 0.2311], ["Ge", 0.0, 0.25, 0.1849], ["Ge", 0.25, 0.0, 0.1849], ["Ge", 0.0, 0.75, 0.1849], ["Ge", 0.25, 0.5, 0.1849], ["Ge", 0.5, 0.25, 0.1849], ["Ge", 0.75, 0.0, 0.1849], ["Ge", 0.5, 0.75, 0.1849], ["Ge", 0.75, 0.5, 0.1849], ["Ge", 0.125, 0.125, 0.1387], ["Ge", 0.375, 0.375, 0.1387], ["Ge", 0.125, 0.625, 0.1387], ["Ge", 0.375, 0.875, 0.1387], ["Ge", 0.625, 0.125, 0.1387], ["Ge", 0.875, 0.375, 0.1387], ["Ge", 0.625, 0.625, 0.1387], ["Ge", 0.875, 0.875, 0.1387], ["Ge", 0.9963, 0.0081, 0.0924], ["Ge", 0.2528, 0.2497, 0.0919], ["Ge", 0.0026, 0.5015, 0.0915], ["Ge", 0.2539, 0.7516, 0.089], ["Ge", 0.5053, 0.9962, 0.0885], ["Ge", 0.7548, 0.2439, 0.0894], ["Ge", 0.4977, 0.5037, 0.0893], ["Ge", 0.7448, 0.7538, 0.0919], ["Ge", 0.1462, 0.393, 0.0462], ["Ge", 0.377, 0.124, 0.0437], ["Ge", 0.1271, 0.8916, 0.048], ["Ge", 0.3938, 0.6474, 0.0382], ["Ge", 0.6252, 0.3678, 0.0455], ["Ge", 0.8837, 0.1255, 0.0388], ["Ge", 0.6285, 0.87, 0.038], ["Ge", 0.8735, 0.63, 0.0489], ["Ge", 0.0442, 0.2489, 0.0017], ["Ge", 0.235, 0.0243, 0.9951], ["Ge", 0.9902, 0.7727, 0.0077], ["Ge", 0.2813, 0.5046, 0.9924], ["Ge", 0.4738, 0.2727, 0.9976], ["Ge", 0.7814, 0.9741, 0.9901], ["Ge", 0.5555, 0.7238, 0.9756], ["Ge", 0.7455, 0.505, 0.0041], ["O", 0.0941, 0.6959, 0.9778], ["Be", 0.4026, 0.8725, 0.8307], ["O", 0.0909, 0.8475, 0.891], ["Be", 0.0643, 0.6197, 0.6269], ["O", 0.851, 0.7992, 0.8891], ["O", 0.2441, 0.9698, 0.9399], ["O", 0.541, 0.3607, 0.6077], ["Be", 0.1299, 0.155, 0.6622], ["O", 0.691, 0.2172, 0.7599], ["Be", 0.8892, 0.4209, 0.6199], ["O", 0.3031, 0.4366, 0.7159], ["Be", 0.0999, 0.3205, 0.8508], ["O", 0.7551, 0.4769, 0.6245], ["O", 0.9787, 0.2403, 0.8503], ["O", 0.7154, 0.028, 0.9417], ["Be", 0.8928, 0.451, 0.7306], ["Be", 0.8642, 0.0008, 0.7674], ["O", 0.3348, 0.851, 0.8754], ["O", 0.775, 0.5305, 0.5346], ["O", 0.1388, 0.6299, 0.4789], ["O", 0.508, 0.3446, 0.741], ["Be", 0.286, 0.3167, 0.6894], ["O", 0.3341, 0.2331, 0.5924], ["O", 0.0914, 0.0506, 0.8214], ["O", 0.642, 0.9164, 0.8681], ["Be", 0.6381, 0.3194, 0.8684], ["O", 0.8383, 0.0562, 0.8675], ["O", 0.6526, 0.8019, 0.9385], ["O", 0.1578, 0.2848, 0.6771], ["Be", 0.943, 0.2299, 0.5696], ["Be", 0.851, 0.4115, 0.5253], ["O", 0.773, 0.7672, 0.6805], ["Be", 0.5828, 0.4916, 0.6166], ["O", 0.0392, 0.0772, 0.9149], ["Be", 0.3483, 0.1409, 0.6318], ["Be", 0.3241, 0.251, 0.8785], ["O", 0.6788, 0.5376, 0.788], ["Be", 0.7131, 0.4639, 0.6743], ["O", 0.8948, 0.9544, 0.7194], ["Be", 0.7608, 0.429, 0.8004], ["Be", 0.9184, 0.2259, 0.6694], ["O", 0.1299, 0.3397, 0.7975], ["O", 0.5126, 0.8178, 0.5787], ["O", 0.4849, 0.9879, 0.9252], ["Be", 0.8222, 0.2398, 0.7711], ["O", 0.0301, 0.4653, 0.7275], ["Be", 0.8759, 0.0418, 0.6826], ["O", 0.7495, 0.7629, 0.594], ["Be", 0.3603, 0.8877, 0.5271], ["O", 0.9581, 0.5605, 0.5989], ["Be", 0.7667, 0.0873, 0.6121], ["O", 0.4111, 0.1476, 0.8667], ["O", 0.9998, 0.116, 0.6568], ["Ti", 0.573, 0.6478, 0.7883], ["Be", 0.0582, 0.0495, 0.5481], ["O", 0.0141, 0.6315, 0.9017], ["Be", 0.8733, 0.7681, 0.789], ["Be", 0.3118, 0.5788, 0.7374], ["O", 0.4575, 0.5801, 0.7485], ["Be", 0.4787, 0.6159, 0.692], ["O", 0.1276, 0.4475, 0.867], ["Be", 0.0093, 0.5229, 0.8686], ["Be", 0.8179, 0.5137, 0.9128], ["Be", 0.7556, 0.8542, 0.637], ["Be", 0.9488, 0.0373, 0.6146], ["O", 0.1901, 0.2182, 0.8776], ["O", 0.7515, 0.3492, 0.8406], ["Ti", 0.2105, 0.2714, 0.5576], ["O", 0.6103, 0.773, 0.7443], ["O", 0.351, 0.4159, 0.7991], ["O", 0.5387, 0.3224, 0.8288], ["Be", 0.1113, 0.9641, 0.9148], ["O", 0.898, 0.8712, 0.9758], ["Ti", 0.7868, 0.9106, 0.8502], ["Be", 0.9869, 0.1401, 0.8148], ["O", 0.5212, 0.1332, 0.7931], ["Be", 0.6102, 0.5272, 0.8867], ["Be", 0.6303, 0.0887, 0.7642], ["O", 0.8277, 0.4516, 0.9591], ["O", 0.2744, 0.8226, 0.7394], ["O", 0.4731, 0.2296, 0.9421], ["Ti", 0.4128, 0.6838, 0.8753], ["O", 0.8143, 0.1636, 0.6895], ["Be", 0.5659, 0.2722, 0.7797], ["Be", 0.5023, 0.1229, 0.9092], ["O", 0.168, 0.163, 0.9775], ["Be", 0.0152, 0.4611, 0.5613], ["Be", 0.1913, 0.1339, 0.8332], ["O", 0.0478, 0.9709, 0.5886], ["Be", 0.8675, 0.8289, 0.7127], ["O", 0.9134, 0.3618, 0.5725], ["O", 0.5395, 0.4987, 0.5031], ["O", 0.5807, 0.1082, 0.7054], ["O", 0.1106, 0.7434, 0.6208], ["O", 0.6638, 0.3235, 0.678], ["Be", 0.6215, 0.2707, 0.6313], ["Be", 0.1127, 0.19, 0.9248], ["O", 0.8947, 0.7235, 0.7425], ["Be", 0.2766, 0.5159, 0.6716], ["O", 0.5892, 0.4061, 0.9062], ["O", 0.3102, 0.8572, 0.656], ["O", 0.6584, 0.7152, 0.5132], ["O", 0.6238, 0.1323, 0.4808], ["O", 0.4731, 0.759, 0.8223], ["Be", 0.2402, 0.4905, 0.8902], ["Be", 0.5828, 0.0524, 0.6565], ["Ti", 0.7887, 0.6042, 0.5873], ["O", 0.6071, 0.5952, 0.5804], ["O", 0.716, 0.9817, 0.7762], ["O", 0.4378, 0.9933, 0.513], ["O", 0.929, 0.8925, 0.8027], ["Be", 0.4391, 0.4196, 0.8393], ["O", 0.8705, 0.1287, 0.5845], ["O", 0.3684, 0.9669, 0.8], ["O", 0.6255, 0.9128, 0.6552], ["Be", 0.5545, 0.3861, 0.698], ["Ti", 0.1772, 0.8854, 0.6104], ["O", 0.8469, 0.3735, 0.7667], ["O", 0.0299, 0.3005, 0.9471], ["O", 0.3264, 0.636, 0.6886], ["Be", 0.5322, 0.1843, 0.8426], ["O", 0.2602, 0.2667, 0.5037], ["O", 0.452, 0.6853, 0.9331], ["Ti", 0.0936, 0.4969, 0.7833], ["Be", 0.6918, 0.2057, 0.7071], ["O", 0.3272, 0.4419, 0.6306], ["O", 0.9081, 0.4353, 0.8888], ["Be", 0.2993, 0.7689, 0.6948], ["O", 0.7447, 0.7714, 0.8082], ["Be", 0.6285, 0.7953, 0.6931], ["Be", 0.8129, 0.6561, 0.7114], ["O", 0.8322, 0.9748, 0.6357], ["O", 0.8053, 0.307, 0.4987], ["O", 0.9847, 0.5588, 0.8157], ["Be", 0.4093, 0.337, 0.618], ["Be", 0.9343, 0.138, 0.8897], ["O", 0.7232, 0.6002, 0.8962], ["O", 0.8383, 0.2333, 0.9116], ["O", 0.509, 0.5572, 0.8506], ["Be", 0.2627, 0.3135, 0.7955], ["O", 0.2084, 0.5245, 0.9417], ["Be", 0.413, 0.4321, 0.7548], ["Ti", 0.4778, 0.8584, 0.6317], ["O", 0.267, 0.6344, 0.87], ["O", 0.3387, 0.7932, 0.4923], ["Be", 0.2029, 0.4541, 0.6146], ["Be", 0.9031, 0.3467, 0.9325], ["O", 0.9017, 0.1319, 0.7776], ["Be", 0.0668, 0.4005, 0.6819], ["Be", 0.2079, 0.7511, 0.7754], ["Be", 0.0631, 0.9168, 0.8164], ["O", 0.3603, 0.3869, 0.8852], ["O", 0.6477, 0.1395, 0.6226], ["O", 0.2715, 0.892, 0.5667], ["Be", 0.3314, 0.9434, 0.7533], ["O", 0.3891, 0.2341, 0.6721], ["O", 0.52, 0.7335, 0.6694], ["Be", 0.3632, 0.9375, 0.9149], ["O", 0.0541, 0.0214, 0.5008], ["O", 0.2074, 0.6154, 0.7671], ["O", 0.802, 0.5269, 0.7043], ["Be", 0.1979, 0.7919, 0.8632], ["O", 0.135, 0.5168, 0.6515], ["O", 0.4428, 0.0301, 0.6386], ["Be", 0.1017, 0.6158, 0.9393], ["O", 0.1493, 0.4196, 0.5709], ["O", 0.861, 0.8632, 0.4837], ["O", 0.6235, 0.1721, 0.8815], ["O", 0.1569, 0.8139, 0.8146], ["Be", 0.4635, 0.3691, 0.9231], ["O", 0.3994, 0.4054, 0.9743], ["O", 0.2841, 0.1817, 0.8003], ["Be", 0.633, 0.5686, 0.528], ["Be", 0.6144, 0.9333, 0.9189], ["Be", 0.8643, 0.3171, 0.8656], ["Be", 0.4449, 0.1362, 0.7058], ["Be", 0.7401, 0.7319, 0.9075], ["Be", 0.3919, 0.0996, 0.8092], ["Be", 0.6788, 0.8527, 0.776], ["O", 0.9824, 0.4686, 0.5107], ["Be", 0.6221, 0.7406, 0.5674], ["O", 0.561, 0.5097, 0.6721], ["Be", 0.7447, 0.1275, 0.9024], ["O", 0.6304, 0.5884, 0.9808], ["O", 0.9451, 0.3558, 0.659], ["O", 0.0747, 0.1869, 0.5591], ["O", 0.2265, 0.0675, 0.6446], ["Be", 0.983, 0.7624, 0.8956], ["O", 0.3578, 0.0341, 0.7176], ["Be", 0.3232, 0.9939, 0.6714]]}, "structure_after_r2scan": {"lattice_angstrom": [[11.361, 0.0, 0.0], [0.0, 11.361, 0.0], [0.0, 0.0, 30.721]], "sites_fractional": [["Ge", 0.9693, 0.9622, 0.4636], ["Ge", 0.3053, 0.3079, 0.4542], ["Ge", 0.0305, 0.5293, 0.4645], ["Ge", 0.2468, 0.7306, 0.4652], ["Ge", 0.5111, 0.0279, 0.4686], ["Ge", 0.7277, 0.2313, 0.4625], ["Ge", 0.4728, 0.462, 0.4564], ["Ge", 0.7459, 0.7688, 0.468], ["Ge", 0.1289, 0.3814, 0.4167], ["Ge", 0.3764, 0.1298, 0.4173], ["Ge", 0.1246, 0.867, 0.4179], ["Ge", 0.3771, 0.6213, 0.4146], ["Ge", 0.6243, 0.3679, 0.4122], ["Ge", 0.8713, 0.118, 0.4177], ["Ge", 0.6168, 0.8829, 0.4194], ["Ge", 0.8696, 0.6277, 0.4219], ["Ge", 0.9999, 0.2485, 0.3729], ["Ge", 0.2478, 0.9999, 0.3727], ["Ge", 0.9967, 0.7467, 0.3719], ["Ge", 0.2492, 0.5026, 0.3687], ["Ge", 0.4989, 0.2453, 0.3681], ["Ge", 0.7468, 0.9978, 0.3709], ["Ge", 0.5008, 0.7524, 0.3716], ["Ge", 0.7523, 0.5008, 0.3718], ["Ge", 0.125, 0.125, 0.3236], ["Ge", 0.375, 0.375, 0.3236], ["Ge", 0.125, 0.625, 0.3236], ["Ge", 0.375, 0.875, 0.3236], ["Ge", 0.625, 0.125, 0.3236], ["Ge", 0.875, 0.375, 0.3236], ["Ge", 0.625, 0.625, 0.3236], ["Ge", 0.875, 0.875, 0.3236], ["Ge", 0.0, 0.0, 0.2774], ["Ge", 0.25, 0.25, 0.2774], ["Ge", 0.0, 0.5, 0.2774], ["Ge", 0.25, 0.75, 0.2774], ["Ge", 0.5, 0.0, 0.2774], ["Ge", 0.75, 0.25, 0.2774], ["Ge", 0.5, 0.5, 0.2774], ["Ge", 0.75, 0.75, 0.2774], ["Ge", 0.125, 0.375, 0.2311], ["Ge", 0.375, 0.125, 0.2311], ["Ge", 0.125, 0.875, 0.2311], ["Ge", 0.375, 0.625, 0.2311], ["Ge", 0.625, 0.375, 0.2311], ["Ge", 0.875, 0.125, 0.2311], ["Ge", 0.625, 0.875, 0.2311], ["Ge", 0.875, 0.625, 0.2311], ["Ge", 0.0, 0.25, 0.1849], ["Ge", 0.25, 0.0, 0.1849], ["Ge", 0.0, 0.75, 0.1849], ["Ge", 0.25, 0.5, 0.1849], ["Ge", 0.5, 0.25, 0.1849], ["Ge", 0.75, 0.0, 0.1849], ["Ge", 0.5, 0.75, 0.1849], ["Ge", 0.75, 0.5, 0.1849], ["Ge", 0.125, 0.125, 0.1387], ["Ge", 0.375, 0.375, 0.1387], ["Ge", 0.125, 0.625, 0.1387], ["Ge", 0.375, 0.875, 0.1387], ["Ge", 0.625, 0.125, 0.1387], ["Ge", 0.875, 0.375, 0.1387], ["Ge", 0.625, 0.625, 0.1387], ["Ge", 0.875, 0.875, 0.1387], ["Ge", 0.995, 0.0082, 0.0936], ["Ge", 0.2503, 0.2489, 0.0934], ["Ge", 0.0014, 0.5013, 0.0932], ["Ge", 0.2531, 0.7508, 0.0905], ["Ge", 0.5059, 0.9942, 0.0903], ["Ge", 0.7536, 0.2428, 0.0912], ["Ge", 0.4956, 0.5034, 0.0905], ["Ge", 0.7436, 0.7535, 0.0932], ["Ge", 0.1398, 0.3886, 0.0481], ["Ge", 0.3731, 0.119, 0.0468], ["Ge", 0.1229, 0.8867, 0.0503], ["Ge", 0.387, 0.6425, 0.0397], ["Ge", 0.621, 0.3639, 0.0483], ["Ge", 0.8774, 0.1221, 0.0402], ["Ge", 0.6247, 0.8671, 0.0397], ["Ge", 0.8701, 0.6267, 0.0507], ["Ge", 0.036, 0.2449, 0.0059], ["Ge", 0.2279, 0.0214, 0.9994], ["Ge", 0.9862, 0.7687, 0.0104], ["Ge", 0.2756, 0.4962, 0.9975], ["Ge", 0.4699, 0.266, 0.0022], ["Ge", 0.7762, 0.968, 0.9938], ["Ge", 0.5448, 0.7184, 0.9806], ["Ge", 0.7388, 0.5015, 0.0084], ["O", 0.0903, 0.6892, 0.9817], ["Be", 0.3902, 0.8616, 0.8355], ["O", 0.0755, 0.8445, 0.8967], ["Be", 0.057, 0.6214, 0.6311], ["O", 0.8377, 0.7894, 0.8907], ["O", 0.2321, 0.9641, 0.9447], ["O", 0.5338, 0.3613, 0.6078], ["Be", 0.1175, 0.1526, 0.6662], ["O", 0.6752, 0.2131, 0.7631], ["Be", 0.8745, 0.4202, 0.6221], ["O", 0.288, 0.4329, 0.7211], ["Be", 0.086, 0.311, 0.8552], ["O", 0.7374, 0.4778, 0.6246], ["O", 0.9647, 0.2305, 0.8549], ["O", 0.7032, 0.0216, 0.9468], ["Be", 0.8749, 0.4474, 0.7323], ["Be", 0.8432, 0.9974, 0.7693], ["O", 0.3158, 0.8428, 0.8793], ["O", 0.7739, 0.5325, 0.5353], ["O", 0.1369, 0.6296, 0.4843], ["O", 0.4929, 0.3412, 0.7474], ["Be", 0.272, 0.3109, 0.696], ["O", 0.3221, 0.2396, 0.5984], ["O", 0.0731, 0.0428, 0.8248], ["O", 0.629, 0.9046, 0.8735], ["Be", 0.6272, 0.3093, 0.8723], ["O", 0.8252, 0.0446, 0.8725], ["O", 0.6464, 0.7942, 0.9444], ["O", 0.1442, 0.2827, 0.6811], ["Be", 0.9336, 0.2321, 0.5715], ["Be", 0.8492, 0.4126, 0.5264], ["O", 0.7563, 0.766, 0.6807], ["Be", 0.6002, 0.4796, 0.604], ["O", 0.0238, 0.0718, 0.9213], ["Be", 0.3353, 0.145, 0.6378], ["Be", 0.3117, 0.2372, 0.8826], ["O", 0.6654, 0.5313, 0.7925], ["Be", 0.6887, 0.4684, 0.6765], ["O", 0.8781, 0.9517, 0.7217], ["Be", 0.7465, 0.4234, 0.8039], ["Be", 0.905, 0.2242, 0.6715], ["O", 0.1148, 0.3322, 0.8023], ["O", 0.5037, 0.8205, 0.5731], ["O", 0.4727, 0.9763, 0.9305], ["Be", 0.8064, 0.2363, 0.7737], ["O", 0.0126, 0.4597, 0.729], ["Be", 0.8622, 0.041, 0.6853], ["O", 0.7398, 0.7648, 0.5942], ["Be", 0.3901, 0.867, 0.538], ["O", 0.9492, 0.5654, 0.6024], ["Be", 0.7554, 0.088, 0.6143], ["O", 0.3995, 0.1351, 0.8718], ["O", 0.9876, 0.1134, 0.6609], ["Ti", 0.5577, 0.6411, 0.7912], ["Be", 0.052, 0.051, 0.552], ["O", 0.0061, 0.6239, 0.906], ["Be", 0.8503, 0.7666, 0.7893], ["Be", 0.3036, 0.576, 0.7435], ["O", 0.4332, 0.5688, 0.7639], ["Be", 0.4645, 0.6159, 0.6814], ["O", 0.1154, 0.4293, 0.8766], ["Be", 0.0031, 0.511, 0.8737], ["Be", 0.8084, 0.5064, 0.9171], ["Be", 0.7401, 0.8557, 0.6377], ["Be", 0.9404, 0.0373, 0.6176], ["O", 0.1776, 0.204, 0.882], ["O", 0.7395, 0.3417, 0.8441], ["Ti", 0.2022, 0.2742, 0.5606], ["O", 0.5876, 0.7688, 0.7425], ["O", 0.3341, 0.401, 0.8064], ["O", 0.5262, 0.312, 0.8342], ["Be", 0.0958, 0.9595, 0.9211], ["O", 0.8931, 0.8667, 0.979], ["Ti", 0.77, 0.9024, 0.8523], ["Be", 0.9695, 0.1333, 0.8184], ["O", 0.5065, 0.1253, 0.7966], ["Be", 0.6009, 0.5154, 0.8916], ["Be", 0.6145, 0.0837, 0.7659], ["O", 0.8202, 0.446, 0.9638], ["O", 0.2607, 0.8154, 0.7447], ["O", 0.4662, 0.2181, 0.9477], ["Ti", 0.4031, 0.6688, 0.8797], ["O", 0.801, 0.1638, 0.6925], ["Be", 0.5514, 0.2659, 0.7842], ["Be", 0.491, 0.1113, 0.9135], ["O", 0.1584, 0.1578, 0.9827], ["Be", 0.0094, 0.462, 0.5644], ["Be", 0.1752, 0.1223, 0.8373], ["O", 0.0456, 0.9722, 0.5928], ["Be", 0.8501, 0.8267, 0.7133], ["O", 0.9056, 0.3649, 0.5753], ["O", 0.5389, 0.4944, 0.505], ["O", 0.5685, 0.1027, 0.7083], ["O", 0.1058, 0.7462, 0.6263], ["O", 0.6437, 0.3219, 0.6812], ["Be", 0.6064, 0.269, 0.6347], ["Be", 0.1, 0.1839, 0.9285], ["O", 0.8753, 0.7212, 0.7435], ["Be", 0.2674, 0.513, 0.6772], ["O", 0.5817, 0.3939, 0.9116], ["O", 0.3005, 0.8556, 0.663], ["O", 0.6569, 0.716, 0.5118], ["O", 0.6232, 0.131, 0.4846], ["O", 0.4627, 0.7502, 0.828], ["Be", 0.2328, 0.4723, 0.8958], ["Be", 0.5692, 0.0494, 0.6586], ["Ti", 0.7848, 0.61, 0.5873], ["O", 0.6031, 0.5973, 0.5775], ["O", 0.6974, 0.9759, 0.7778], ["O", 0.439, 0.9808, 0.5138], ["O", 0.9089, 0.8873, 0.8046], ["Be", 0.4262, 0.4088, 0.8452], ["O", 0.8627, 0.1315, 0.5885], ["O", 0.3556, 0.9563, 0.8049], ["O", 0.6076, 0.911, 0.6537], ["Be", 0.54, 0.387, 0.705], ["Ti", 0.1746, 0.8869, 0.6162], ["O", 0.8321, 0.3702, 0.7693], ["O", 0.0185, 0.2937, 0.9515], ["O", 0.3248, 0.6327, 0.6943], ["Be", 0.519, 0.1738, 0.8467], ["O", 0.2614, 0.2743, 0.5082], ["O", 0.4419, 0.6811, 0.9382], ["Ti", 0.0811, 0.4868, 0.784], ["Be", 0.6766, 0.2039, 0.7097], ["O", 0.3229, 0.4514, 0.634], ["O", 0.896, 0.4268, 0.893], ["Be", 0.2898, 0.765, 0.7002], ["O", 0.7223, 0.768, 0.8085], ["Be", 0.6082, 0.7917, 0.6908], ["Be", 0.7957, 0.6542, 0.7115], ["O", 0.8201, 0.9745, 0.6378], ["O", 0.8024, 0.3023, 0.5033], ["O", 0.9816, 0.5447, 0.8205], ["Be", 0.4004, 0.3505, 0.6164], ["Be", 0.9203, 0.1295, 0.8941], ["O", 0.7115, 0.5918, 0.9023], ["O", 0.8251, 0.2254, 0.9162], ["O", 0.499, 0.5435, 0.8574], ["Be", 0.2467, 0.3015, 0.8003], ["O", 0.2012, 0.5147, 0.9476], ["Be", 0.3979, 0.4265, 0.7631], ["Ti", 0.455, 0.8622, 0.6272], ["O", 0.2682, 0.6022, 0.8748], ["O", 0.3318, 0.7698, 0.5081], ["Be", 0.1979, 0.4611, 0.6179], ["Be", 0.8923, 0.3389, 0.9363], ["O", 0.8832, 0.1268, 0.7816], ["Be", 0.0528, 0.3976, 0.6841], ["Be", 0.1906, 0.7443, 0.7795], ["Be", 0.0419, 0.9121, 0.8162], ["O", 0.3502, 0.3698, 0.8917], ["O", 0.6355, 0.1389, 0.6255], ["O", 0.2967, 0.8903, 0.5807], ["Be", 0.32, 0.9345, 0.7578], ["O", 0.3731, 0.2275, 0.68], ["O", 0.5057, 0.7319, 0.6612], ["Be", 0.35, 0.9281, 0.9189], ["O", 0.0497, 0.0202, 0.5052], ["O", 0.1917, 0.61, 0.7705], ["O", 0.7863, 0.5243, 0.7054], ["Be", 0.1798, 0.8119, 0.866], ["O", 0.1271, 0.5183, 0.6555], ["O", 0.4288, 0.0309, 0.6423], ["Be", 0.097, 0.6083, 0.9428], ["O", 0.1418, 0.4213, 0.5755], ["O", 0.8594, 0.8665, 0.4866], ["O", 0.6116, 0.1609, 0.8856], ["O", 0.1367, 0.8103, 0.8181], ["Be", 0.4558, 0.355, 0.9273], ["O", 0.3943, 0.397, 0.9805], ["O", 0.2688, 0.17, 0.8052], ["Be", 0.6338, 0.5733, 0.5251], ["Be", 0.604, 0.9236, 0.9243], ["Be", 0.8513, 0.3098, 0.8694], ["Be", 0.4328, 0.1304, 0.711], ["Be", 0.7281, 0.7247, 0.911], ["Be", 0.3782, 0.0893, 0.812], ["Be", 0.6564, 0.8473, 0.7751], ["O", 0.9805, 0.4677, 0.5136], ["Be", 0.6152, 0.7424, 0.5649], ["O", 0.5499, 0.5114, 0.6828], ["Be", 0.7324, 0.1184, 0.9066], ["O", 0.6188, 0.5833, 0.9887], ["O", 0.9308, 0.354, 0.6606], ["O", 0.0664, 0.189, 0.5622], ["O", 0.2147, 0.0642, 0.65], ["Be", 0.9704, 0.7536, 0.898], ["O", 0.3484, 0.0266, 0.7232], ["Be", 0.3138, 0.9914, 0.6765]]}, "definitions": "The barrier for holes is the channel's valence edge less the insulator's, and that for electrons is the insulator's conduction edge less the channel's. By our own rule, the glass's valence edge passes over one filled level for every 20 anions, which in oxides usually puts it 0.2 to 0.7 eV under the highest, and with nitrogen can put it further. Its conduction edge passes over up to as many empty levels that are spread over fewer than ten atoms.", "run_times": ["r²SCAN and HSE06 on the channel's crystal in our DFT code (8 atoms): 44 s on 16 vCPUs (Intel Xeon).", "melt, quench and vibrations of the glass with PET-MAD, 6 runs (143 atoms): 4,485 to 5,767 s each on 4 vCPUs (AMD EPYC).", "r²SCAN relaxation of the glass in our DFT code, 6 runs (143 atoms): 129 to 551 s each on 16 vCPUs (AMD EPYC, Intel Xeon).", "levels of the glass in our DFT code, once with HSE06 and twice with dielectric-dependent PBE0, 6 runs (143 atoms): 207 to 788 s each on 16 vCPUs (AMD EPYC, Intel Xeon).", "melt and quench of the insulator on the channel with PET-MAD, 10 runs (278 atoms): 787 to 2,711 s each on 16 vCPUs (AMD EPYC, Intel Xeon).", "r²SCAN relaxation of the stack in our DFT code, 10 runs (278 atoms): 157 to 443 s each on 16 vCPUs (AMD EPYC, Intel Xeon)."]}